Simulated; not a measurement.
{"formula": "Rb2Mg(SeO4)2·6H2O", "space_group": "P2_1/c", "property": "elastic stiffness", "method": {"name": "r²SCAN, from the stresses under strains of about 1% with the atoms relaxed, at 0 K", "program": "dft", "known_error": "In our tests of r²SCAN on semiconductors and insulators without moments, the bulk modulus was typically 6% from the measured one (167 crystals), and the shear modulus 4%, mostly too high (57)."}, "notes": ["The constants are the independent ones, in Voigt's notation, with x along a and y in the plane of a and b.", "The first three moduli are a polycrystal's, as Hill's means of Reuss's and Voigt's bounds, and they give the sound speeds and the Debye temperature. The hydrostatic bulk modulus is a single crystal's, in the limit of zero pressure. The minimum conductivity is Cahill's estimate of what vibrations alone would carry in the same solid fully disordered, at high temperature, and isn't the crystal's.", "An elastically stable crystal can still have unstable vibrations.", "The remaining notes are on the crystal's structure and ground state.", "The gap in r²SCAN is typically 20 to 30% too narrow, by our tests."], "values": {"bulk_modulus_GPa": 25.3, "shear_modulus_GPa": 9.4, "young_modulus_GPa": 25.1, "poisson_ratio": 0.33, "elastically_stable": true, "elastic_constants_GPa": {"C11": 35.1, "C12": 18.2, "C13": 21.9, "C22": 41.4, "C23": 14.2, "C33": 43.3, "C44": 8.8, "C55": 13.9, "C66": 5.8, "C15": -4.2, "C25": 1.5, "C35": -1.2, "C46": 0.2}, "density_g_per_cm3": 2.71, "hydrostatic_bulk_modulus_GPa": 25.2, "bulk_modulus_bounds_GPa": [25.2, 25.4], "shear_modulus_bounds_GPa": [8.7, 10.1], "universal_anisotropy_index": 0.76, "bulk_over_shear_modulus": 2.69, "young_moduli_along_x_y_z_GPa": [19.5, 30.7, 29.3], "linear_compressibilities_along_x_y_z_per_TPa": [14.9, 13.6, 11.2], "longitudinal_sound_speed_km_per_s": 3.73, "transverse_sound_speed_km_per_s": 1.86, "mean_sound_speed_km_per_s": 2.09, "debye_temperature_K": 275, "minimum_lattice_thermal_conductivity_W_per_m_K": 0.81}, "structure": {"cell": {"a": 6.347, "b": 12.575, "c": 9.351, "beta": 104.96}, "sites": [["Rb", "4e", 0.3382, 0.1559, 0.6321], ["Mg", "2a", 0, 0, 0], ["H", "4e", -0.0057, 0.184, 0.8534], ["H", "4e", 0.0738, 0.5949, 0.7664], ["H", "4e", 0.0926, 0.1256, 0.24], ["H", "4e", 0.3152, 0.0885, 0.209], ["H", "4e", 0.3295, 0.6383, 0.5259], ["H", "4e", 0.3375, 0.5574, 0.401], ["Se", "4e", 0.2722, 0.6374, 0.0956], ["O", "4e", 0.0195, 0.109, 0.8336], ["O", "4e", 0.0407, 0.6801, 0.1258], ["O", "4e", 0.1631, 0.1079, 0.1615], ["O", "4e", 0.2258, 0.5677, 0.9423], ["O", "4e", 0.2889, 0.5655, 0.4919], ["O", "4e", 0.403, 0.5607, 0.2335], ["O", "4e", 0.4312, 0.7396, 0.0868]], "relaxed_in": "r²SCAN", "starting_structure": "a calculated one from the Materials Project"}, "ground_state": {"method": "r²SCAN", "program": "dft", "energy_above_hull_meV_per_atom": 0, "magnetic_order": "none"}, "run_times": {"this_property": ["r²SCAN relaxation in a fixed cell for the elastic constants, 9 runs (62 atoms, 36 k-points): from 44 s (3 steps) to 2.1 min (6 steps) on 16 vCPUs (Intel Xeon), summing to 13 min."]}}